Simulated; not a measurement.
{"formula": "NiAsO4", "space_group": "I4_1md", "property": "spontaneous polarisation and its reversal", "method": {"name": "r²SCAN+U (U = 2.4 eV on Ni), with a search for a non-polar structure from which the Berry phase could be followed, at 0 K", "program": "The DFT code, with our own scripts for that search", "known_error": "The error of these figures isn't known, since our tests against measurement counted no such run."}, "notes": ["References were sought only in the crystal's primitive cell. An antipolar order that needs a larger cell wasn't tried, and could lie far lower, even below the crystal.", "The remaining notes are on the crystal's structure and ground state.", "In our tests on oxides, the gap in r²SCAN with a U missed measured ones by 0.5 eV on average, and was about as often too wide as too narrow.", "r²SCAN+U can choose the wrong magnetic order, or give one to a crystal that really has none."], "caution": "Some of these results are doubtful; see the notes after them.", "structure": {"cell": {"a": 6.273, "c": 5.7}, "sites": [["Ni", "4a", 0, 0, 0], ["As", "4a", 0, 0, 0.4881], ["O", "8b", 0, 0.188, 0.254], ["O", "8b", 0, 0.1901, 0.732]], "relaxed_in": "r²SCAN+U (U = 2.4 eV on Ni)", "starting_structure": "a calculated one from the Alexandria database"}, "values": {"spontaneous_polarisation_μC_per_cm2": null, "switching_barrier_upper_bound_meV_per_atom": null, "polar_well_depth_upper_bound_meV_per_atom": null, "ideal_switching_field_upper_bound_MV_per_cm": null, "reference_energy_above_the_crystal_meV_per_atom": null, "reference_structure": {"space_group": "I4_1/amd", "origin_choice": 2, "cell": {"a": 6.191, "c": 6.7}, "sites": [["Ni", "4a", 0, 0.75, 0.125], ["As", "4b", 0, 0.25, 0.375], ["O", "16h", 0, 0.0443, 0.2095]]}}, "ground_state": {"method": "r²SCAN+U", "program": "dft", "energy_above_hull_meV_per_atom": 104, "magnetic_order": "ferromagnetic"}, "notes_on_the_results": {"notes": ["Those differ slightly, which adds to the error of any difference between the runs, and can by itself fail a check.", "No polarisation or barrier is given. The reference is a non-polar structure halfway to the reversed crystal, but its moments aren't the crystal's. Each atom is taken straight to a nearby place of its kind in the reversed copy, so routes on which a group turns far, and most on which layers slide, aren't tried.", "Relaxed with its symmetry held, the reference came out 328 meV per atom above the crystal. It is given with its own axes, origin and order of sites.", "The reference lies so high that it says little of how firmly the crystal is polar, and no depth is given for the polar well.", "With a U this crystal's electrons have several states, which weren't searched again in the reference. That could therefore lie lower, so its energy, the well's depth and the field aren't given as values. Where a reference slides back into the crystal, it is relaxed again from a symmetric filling of the orbitals, which can leave it tens of meV per atom too high."]}, "run_times": {"this_property": ["r²SCAN+U relaxation, 12 runs (12 atoms, spin-polarised): from 9 s (192 k-points, 2 steps) to 44 s (7×7×7 k-mesh, 15 steps) on 16 vCPUs (AMD EPYC), summing to 5.0 min.", "r²SCAN+U single point, 3 runs (12 atoms, spin-polarised): from 20 s (7×7×7 k-mesh) to 36 s (9×9×9 k-mesh) on 4 vCPUs (AMD EPYC), summing to 82 s.", "r²SCAN+U single point with band energies (12 atoms, 7×7×7 k-mesh, bands at 97 k-points, spin-polarised): 21 s on 16 vCPUs (AMD EPYC).", "r²SCAN+U single point with band energies, 2 runs (12 atoms, 7×7×7 k-mesh, spin-polarised): 47 s (bands at 97 k-points) and 47 s (bands at 43 k-points) on 16 vCPUs (AMD EPYC).", "r²SCAN+U single point with band energies (12 atoms, 7×7×7 k-mesh, bands at 15 k-points, spin-polarised): 2.1 min on 4 vCPUs (AMD EPYC).", "Together these used 2.1 vCPU-hours."]}}